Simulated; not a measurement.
{"formula": "LaZnTl", "space_group": "P6_3/mmc", "property": "optical response and colour of a metal", "method": {"name": "r²SCAN", "program": "dft", "known_error": "In our tests on 21 metals, its reflectance near 633 nm missed the measured one by 4 percentage points in the median, but by 19 to 28 in copper, TiN and AuAl₂, and in an earlier test by 38 in VN."}, "notes": ["The spectrum is that of independent particles, without local fields or spin–orbit coupling. The free electrons' damping isn't calculated, but taken as 0.1 eV. The transitions between bands are smeared by 0.1 eV, and their lifetimes, which would smooth peaks and dips, are left out.", "A reflectance is a flat surface's at normal incidence, and the colour is that of its mirror reflection in daylight. They and ε are means over polarisations. The film is free-standing and has that mean ε, and the sunlight is AM1.5G. The sphere is far smaller than the wavelength, and a value for a range is a mean over photon energy. The dip is the lowest clear local minimum from 390 to 750 nm, and its place is only rough.", "These are the figures of the magnetic order that is given, and can change much with that order. The plasma energy and colour can be far off if the moments are false. r²SCAN misplaces the f levels of La, so the transitions from or to them are unreliable.", "The lowest plasmon is taken as the first energy at which ε₁ rises through zero with an ε₂ under 2, or under 5 if that zero is sharp. The strongest peak of energy loss can lie far higher. Over 8 eV ε₁ often grazes zero, so the plasmon can be many eV wide, and another zero could have counted. Its energy hasn't been tested against measurement.", "The remaining notes are on the crystal's structure and ground state.", "A real form can lie above another if it is made at high pressure or temperature. DFT can also misrank two forms, as r²SCAN puts rutile above anatase, and hcp Co above bcc."], "caution": "The crystal's structure or ground state is in some doubt; see the notes after the results.", "values": {"unscreened_plasma_energy_of_free_electrons_eV": 2.81, "least_unscreened_plasma_energy_over_polarisations_eV": 2.17, "polarisation_of_plasmon_and_onset": "across c", "lowest_plasmon_eV": 11.51, "interband_onset_eV": null, "reflectance_percent": {"450 nm": 47, "550 nm": 50, "633 nm": 54, "650 nm": 54}, "permittivity_at_633_nm": {"ε1": -1.7, "ε2": 18}, "dip_in_reflectance": {"wavelength_nm": 400, "reflectance_percent": 39}, "interband_ε2": {"0.5 eV": 86, "0.75 eV": 32, "1 eV": 34, "1.25 eV": 30, "1.5 eV": 23, "2 eV": 17, "3 eV": 9.6, "5 eV": 8.8}, "plasmonic_quality_−ε1/ε2_at_633_nm": 0.09, "colour_CIELAB": {"L*": 77, "a*": 0, "b*": 4, "C*": 4}, "sunlight_absorbed_by_an_opaque_piece_percent": 45, "daylight_through_a_10_nm_film_percent": 28, "width_of_hyperbolic_range_eV": 0.0, "absorption_of_a_small_sphere_in_water_um2_per_um3": {"400 to 700 nm": 19, "700 to 1350 nm": 5.7}, "mean_interband_ε2_from_800_to_2500_nm": 37}, "structure": {"cell": {"a": 4.763, "c": 8.003}, "sites": [["La", "2a", 0, 0, 0], ["Zn", "2c", "1/3", "2/3", 0.25], ["Tl", "2d", "1/3", "2/3", 0.75]], "relaxed_in": "r²SCAN", "starting_structure": "a calculated one from the Materials Project"}, "ground_state": {"method": "r²SCAN", "program": "dft", "energy_above_hull_meV_per_atom": 45, "magnetic_order": "ferromagnetic", "kind_of_order_is_decided_in_this_method": false}, "notes_on_the_results": {"notes": ["The free electrons' plasma energy is 2.81 eV (3.1 across c and 2.2 along c). The plasmon is given for light polarised across c, where the crystal conducts best. That polarisation's ε₁ first rises through zero at 0.66 eV, but with an ε₂ of 26 that is too damped to count as a plasmon. The lowest zero that is sharp, or has little loss, is the plasmon at 11.51 eV.", "Up to 8 eV, the mean ε₂ of the transitions between bands has local peaks of 88 at 0.5 eV and 13 at 3.7 eV. For light polarised across c, the ε₂ of the transitions between bands is already over 1 at 0.3 eV, the lowest energy that is looked at, so no onset is given. A clear window, in which it stays under 1 just above the plasmon, is looked for only where the plasmon lies under 5 eV.", "At 633 nm, depending on the polarisation, it reflects 53% across c and 57% along c, a contrast of 4 points.", "The absorption of a small sphere of it in water has no strong, clear peak between 0.5 and 5 eV, but rises to 52 μm² per μm³ by 5 eV. The sphere's plasmon needs ε₁ near −3.5 and a small ε₂.", "From 0.67 eV to 1.35 eV, ε₁ is negative for one polarisation and positive for another, and that is the widest of several such stretches. But to count as hyperbolic it has to be larger in size than ε₂ in both, and no such range is 0.05 eV wide. Within that stretch it comes nearest at 0.84 eV, where ε is 20 + 27i across c and −32 + 39i along c.", "The remaining notes are on the crystal's structure and ground state.", "The crystal lies 45 meV per atom above another structure of this formula, one from OQMD in space group P6_3mc.", "DFT often gives a metal weak moments that the real one lacks, so this one's may not be real."]}, "run_times": {"this_property": ["r²SCAN single point with independent-particle optics (6 atoms, 726 k-points, 68 empty bands, spin-polarised): 30 min on 4 vCPUs (AMD EPYC)."]}}